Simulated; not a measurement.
{"formula": "Sc2PtCuAl4", "space_group": "Amm2", "property": "electric field gradients and quadrupole couplings", "method": {"name": "r²SCAN", "program": "dft", "known_error": "These runs use's own PAW data, which differ from the ground state's."}, "notes": ["The gradients are for atoms at rest. Vzz is the tensor's principal value of largest size. A coupling is the size of eQVzz/h, for the isotope's tabulated quadrupole moment Q (Stone, IAEA, INDC(NDS)-0833, 2021). A site's number counts its element's sites in the structure's order.", "Spin–orbit coupling is left out, which can move the gradients at and beside Pt. In our tests it moved some heavy elements' by next to nothing, and Bi's in Bi₂Se₃ by over half.", "We haven't compared a gradient at Pt with measurement, so the known error doesn't cover it."], "caution": "Some of these results are doubtful; see the notes after them.", "structure": {"cell": {"a": 6.662, "b": 4.14, "c": 9.721}, "sites": [["Sc", "2a", 0, 0, 0], ["Sc", "2b", 0.5, 0, 0.1455], ["Pt", "2a", 0, 0, 0.2817], ["Cu", "2b", 0.5, 0, 0.8668], ["Al", "4c", 0.2035, 0, 0.7132], ["Al", "4c", 0.3042, 0, 0.4356]], "relaxed_in": "r²SCAN", "starting_structure": "a calculated one from the Open Quantum Materials Database"}, "values": {"sites": {"Sc1": {"Vzz_1e21_V_per_m2": -3.83, "asymmetry": 0.78, "isotope": "45Sc", "quadrupole_coupling_size_MHz": 20.4, "highest_NQR_line_MHz": 4.08}, "Sc2": {"Vzz_1e21_V_per_m2": -2.11, "asymmetry": 0.98, "isotope": "45Sc", "quadrupole_coupling_size_MHz": 11.3, "highest_NQR_line_MHz": 2.16}, "Pt": {"Vzz_1e21_V_per_m2": 15.8, "asymmetry": 0.1, "Vzz_axis": "along a"}, "Cu": {"Vzz_1e21_V_per_m2": 2.8, "asymmetry": 0.31, "isotope": "63Cu", "quadrupole_coupling_size_MHz": 14.9, "highest_NQR_line_MHz": 7.56}, "Al1": {"Vzz_1e21_V_per_m2": 1.89, "asymmetry": 0.33, "isotope": "27Al", "quadrupole_coupling_size_MHz": 6.7, "highest_NQR_line_MHz": 1.97}, "Al2": {"Vzz_1e21_V_per_m2": -1.05, "asymmetry": 0.98, "isotope": "27Al", "quadrupole_coupling_size_MHz": 3.74, "highest_NQR_line_MHz": 0.992}}}, "ground_state": {"method": "r²SCAN", "program": "dft", "energy_above_hull_meV_per_atom": 0, "magnetic_order": "none"}, "notes_on_the_results": {"notes": ["By Löwdin's projections in the DFT code, Pt's d orbitals hold 9.00 electrons, and dxy + dx²−y² − (dxz + dyz)/2 − dz² is +0.03, with z along the axis of Vzz. These counts move charge from anions to cations, so they compare only between sites with like neighbours, and to about 0.03 electron. A positive imbalance makes Vzz more positive, but uneven p orbitals, which aren't counted, often outweigh it.", "The gradient at Pt is what is left of large parts that cancel.", "At Sc1, Sc2, Cu, Al1 and Al2, a coarser mesh of k-points may change the gradient by up to a quarter, or by 0.04 × 10²¹ V/m² where it is small.", "Where the asymmetry is near 1, Vzz's sign and axis say little."]}, "run_times": {"this_property": ["r²SCAN single point with electric field gradients (8 atoms, 3,240 k-points): 1.7 min on 4 vCPUs (Intel Xeon).", "r²SCAN single point with electric field gradients on a coarser k-mesh as a check (8 atoms, 1,350 k-points): 68 s on 4 vCPUs (Intel Xeon).", "r²SCAN single point (8 atoms, 750 k-points): 45 s on 4 vCPUs (AMD EPYC).", "Together these used 14 vCPU-minutes."]}}